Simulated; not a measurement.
{"formula": "Mg2Ga2S5", "space_group": "P-3m1", "property": "electronic permittivity and Born charges", "method": {"name": "HSE06 perturbation theory, with the ions held, on the structure from r²SCAN+rVV10", "program": "dft", "known_error": "In our tests of HSE06 on 19 crystals without moments, the electronic permittivity was typically 2% from the measured one, and at worst 35% too low."}, "notes": ["Those differ slightly, which adds to the error of any difference between the runs, and can by itself fail a check.", "The indices and the reflectance, at normal incidence, hold well below the gap and above the vibrations, and the polarisability is by Clausius and Mossotti's relation. A single permittivity is a mean over directions, and the single index and the reflectance follow from the mean electronic permittivity. The principal indices are listed lowest first, and the birefringence is their spread.", "Tensors have x along a and y in the plane of a and b, and a Born tensor is that of the atom at its site's listed position, with a row for each direction of the field. An element's sites are numbered in the structure's order.", "The structure's stability wasn't tested in HSE06.", "The remaining notes are on the crystal's structure and ground state.", "The gap in r²SCAN+rVV10 is typically 20 to 30% too narrow, by our tests."], "caution": "Some of these results are doubtful; see the notes after them.", "values": {"electronic_permittivity": 5.04, "refractive_index": 2.24, "principal_refractive_indices": [2.205, 2.263, 2.263], "birefringence": 0.058, "reflectance_below_the_gap": 0.147, "electronic_polarisability_Å3_per_formula_unit": 24.6, "electronic_permittivity_tensor": [[5.12, 0, 0], [0, 5.12, 0], [0, 0, 4.86]], "born_charges_e": [{"site": "Mg", "mean": 2.23, "tensor": [[2.3, 0, 0], [0, 2.3, 0], [0, 0, 2.09]]}, {"site": "Ga", "mean": 2.57, "tensor": [[2.8, 0, 0], [0, 2.8, 0], [0, 0, 2.13]]}, {"site": "S1", "mean": -2.34, "tensor": [[-2.42, 0, 0], [0, -2.42, 0], [0, 0, -2.17]]}, {"site": "S2", "mean": -1.9, "tensor": [[-2.36, 0, 0], [0, -2.36, 0], [0, 0, -1.0]]}, {"site": "S3", "mean": -1.73, "tensor": [[-1.53, 0, 0], [0, -1.53, 0], [0, 0, -2.13]]}]}, "structure": {"cell": {"a": 3.691, "c": 15.213}, "sites": [["Mg", "2d", "1/3", "2/3", 0.0993], ["Ga", "2d", "1/3", "2/3", 0.6693], ["S", "1a", 0, 0, 0], ["S", "2d", "1/3", "2/3", 0.3957], ["S", "2d", "1/3", "2/3", 0.8126]], "relaxed_in": "r²SCAN+rVV10", "starting_structure": "a calculated one from the Materials Project"}, "ground_state": {"method": "r²SCAN+rVV10", "program": "dft", "energy_above_hull_meV_per_atom": 8, "magnetic_order": "none"}, "notes_on_the_results": {"notes": ["The field's k-mesh was a little too coarse. So HSE06's response is corrected by two thirds of the change that r²SCAN shows from that mesh to a converged one, since HSE06's electronic permittivity changed by about that share in our tests. Uncorrected, the mean electronic permittivity is 4.96."]}, "run_times": {"this_property": ["HSE06 single point (9 atoms, 36 k-points): 9 s on 16 vCPUs (AMD EPYC).", "HSE06 DFPT permittivity and Born charges with their ground state (9 atoms, 36 k-points): 3.6 min on 16 vCPUs (AMD EPYC).", "r²SCAN DFPT permittivity and Born charges with their ground state (9 atoms, 36 k-points): 36 s on 4 vCPUs (AMD EPYC).", "r²SCAN DFPT permittivity and Born charges with their ground state (9 atoms, 144 k-points, further k-points of its own for the field's response): 52 s on 4 vCPUs (Intel Xeon 6975P-C).", "Together these used 66 vCPU-minutes."]}}